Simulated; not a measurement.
{"series": "Ions by the loss of L from CuL (L neutral), in the gas", "what_changes": "the ligand L", "about": "These values are gathered from the members' own records, and the series may have further members that aren't given here. A pair of members is compared in the methods that have both. The methods disagree on it if two put it in opposite orders, each by more than any stated margin, and it's otherwise too close to tell if one is within that margin. Signs are counted likewise. A percentage is null where the mean size is within the margin. Agreement between methods doesn't show that they're right.", "quantities": [{"quantity": "the threshold at 0 K of dissociative ionisation, in eV", "methods_and_checks": ["A threshold is the least energy that an electron has to bring for the parts at rest, with no barrier or resonance calculated, and a negative one means that the step gives out energy. Single points in PySCF, in a triple-zeta basis with diffuse functions (quadruple zeta for CCSD(T)), on ωB97X-D3(BJ) structures, with a shared spin–orbit shift and, unless the value is vertical, zero-point energy. A member may never have been made. Each ion has the lowest form that any start reached. Other isomers weren't searched for, and may lie lower. The check that follows covers only the members that are marked as within it. On 16 measured thresholds of dissociative ionisation (of halomethanes, three hydrides and three carbonyls), ωB97M-V is off by a mean of 0.25 eV (2.1%), which passes the limit of 3% that was set beforehand, as do its trends."], "members": [{"member": "e⁻ + Cu(C2H4) → Cu⁺ + C2H4 + 2 e⁻ (L = C2H4, ethylene)", "ωB97M-V": 7.92, "PBE0-D3(BJ)": 8.23, "r²SCAN-D4": 8.73, "B2GP-PLYP-D3(BJ)": 8.05, "CCSD(T)": 8.01}, {"member": "e⁻ + Cu(vtms) → Cu⁺ + SiMe3(vinyl) + 2 e⁻ (L = vtms, vinyltrimethylsilane)", "ωB97M-V": 8.07, "PBE0-D3(BJ)": 8.39, "r²SCAN-D4": 8.97, "B2GP-PLYP-D3(BJ)": 8.24, "CCSD(T)": 8.28}, {"member": "e⁻ + Cu(CO) → Cu⁺ + CO + 2 e⁻ (L = CO, carbonyl)", "ωB97M-V": 8.03, "PBE0-D3(BJ)": 8.53, "r²SCAN-D4": 9.22, "B2GP-PLYP-D3(BJ)": 8.28, "CCSD(T)": 8.17}, {"member": "e⁻ + Cu(N2) → Cu⁺ + N2 + 2 e⁻ (L = N2, dinitrogen)", "note": "Cu(N2) has its N2 only loosely held, 3.3 Å from Cu at the nearest, with no true bond.", "ωB97M-V": 7.69, "PBE0-D3(BJ)": 8.01, "r²SCAN-D4": 8.29, "B2GP-PLYP-D3(BJ)": 7.84, "CCSD(T)": 7.75}, {"member": "e⁻ + Cu(CNMe) → Cu⁺ + CNMe + 2 e⁻ (L = CNMe, methyl isocyanide)", "ωB97M-V": 8.35, "PBE0-D3(BJ)": 8.74, "r²SCAN-D4": 9.41, "B2GP-PLYP-D3(BJ)": 8.61, "CCSD(T)": 8.58}, {"member": "e⁻ + Cu(PF3) → Cu⁺ + PF3 + 2 e⁻ (L = PF3, trifluorophosphine)", "ωB97M-V": 7.95, "PBE0-D3(BJ)": 8.32, "r²SCAN-D4": 8.96, "B2GP-PLYP-D3(BJ)": 8.17, "CCSD(T)": 8.1}, {"member": "e⁻ + Cu(PH3) → Cu⁺ + PH3 + 2 e⁻ (L = PH3, phosphine)", "ωB97M-V": 8.11, "PBE0-D3(BJ)": 8.48, "r²SCAN-D4": 9.04, "B2GP-PLYP-D3(BJ)": 8.32, "CCSD(T)": 8.22}, {"member": "e⁻ + Cu(PMe3) → Cu⁺ + PMe3 + 2 e⁻ (L = PMe3, trimethylphosphine)", "ωB97M-V": 8.48, "PBE0-D3(BJ)": 8.86, "r²SCAN-D4": 9.45, "B2GP-PLYP-D3(BJ)": 8.73, "CCSD(T)": 8.69}, {"member": "e⁻ + Cu(NH3) → Cu⁺ + NH3 + 2 e⁻ (L = NH3, ammine)", "ωB97M-V": 8.21, "PBE0-D3(BJ)": 8.51, "r²SCAN-D4": 8.99, "B2GP-PLYP-D3(BJ)": 8.35, "CCSD(T)": 8.32}], "agreement": {"margin": 0.05, "all methods": {"on_each_member's_sign": {"agree": 9, "disagree": 0}, "on_each_pair's_order": {"agree": 26, "disagree": 4, "too_close_to_tell": 6}}, "PBE0-D3(BJ) against ωB97M-V": {"on_each_member's_sign": {"agree": 9, "disagree": 0}, "on_each_pair's_order": {"agree": 30, "disagree": 0, "too_close_to_tell": 6}, "mean_difference": 0.362, "mean_absolute_difference_as_percent_of_the_mean_size": 4.5, "mean_absolute_difference_in_changes_between_members_as_percent_of_their_mean_size": 24.0}, "r²SCAN-D4 against ωB97M-V": {"on_each_member's_sign": {"agree": 9, "disagree": 0}, "on_each_pair's_order": {"agree": 26, "disagree": 2, "too_close_to_tell": 8}, "mean_difference": 0.917, "mean_absolute_difference_as_percent_of_the_mean_size": 11.3, "mean_absolute_difference_in_changes_between_members_as_percent_of_their_mean_size": 72.7}, "B2GP-PLYP-D3(BJ) against ωB97M-V": {"on_each_member's_sign": {"agree": 9, "disagree": 0}, "on_each_pair's_order": {"agree": 31, "disagree": 0, "too_close_to_tell": 5}, "mean_difference": 0.198, "mean_absolute_difference_as_percent_of_the_mean_size": 2.4, "mean_absolute_difference_in_changes_between_members_as_percent_of_their_mean_size": 21.8}, "CCSD(T) against ωB97M-V": {"on_each_member's_sign": {"agree": 9, "disagree": 0}, "on_each_pair's_order": {"agree": 31, "disagree": 0, "too_close_to_tell": 5}, "mean_difference": 0.146, "mean_absolute_difference_as_percent_of_the_mean_size": 1.8, "mean_absolute_difference_in_changes_between_members_as_percent_of_their_mean_size": 25.3}}}, {"quantity": "the threshold at 0 K of dissociative attachment, with the electron on what remains, in eV", "methods_and_checks": ["A threshold is the least energy that an electron has to bring for the parts at rest, with no barrier or resonance calculated, and a negative one means that the step gives out energy. Single points in PySCF, in a triple-zeta basis with diffuse functions (quadruple zeta for CCSD(T)), on ωB97X-D3(BJ) structures, with a shared spin–orbit shift and, unless the value is vertical, zero-point energy. A member may never have been made. Each ion has the lowest form that any start reached. Other isomers weren't searched for, and may lie lower. Thresholds of attachment aren't checked against measurements."], "members": [{"member": "e⁻ + Cu(C2H4) → Cu⁻ + C2H4 (L = C2H4, ethylene)", "ωB97M-V": -0.87, "PBE0-D3(BJ)": -0.85, "r²SCAN-D4": -0.79, "B2GP-PLYP-D3(BJ)": -0.84, "CCSD(T)": -0.96}, {"member": "e⁻ + Cu(vtms) → Cu⁻ + SiMe3(vinyl) (L = vtms, vinyltrimethylsilane)", "ωB97M-V": -0.72, "PBE0-D3(BJ)": -0.69, "r²SCAN-D4": -0.54, "B2GP-PLYP-D3(BJ)": -0.66, "CCSD(T)": -0.7}, {"member": "e⁻ + Cu(CO) → Cu⁻ + CO (L = CO, carbonyl)", "ωB97M-V": -0.76, "PBE0-D3(BJ)": -0.55, "r²SCAN-D4": -0.3, "B2GP-PLYP-D3(BJ)": -0.61, "CCSD(T)": -0.81}, {"member": "e⁻ + Cu(N2) → Cu⁻ + N2 (L = N2, dinitrogen)", "note": "Cu(N2) has its N2 only loosely held, 3.3 Å from Cu at the nearest, with no true bond.", "ωB97M-V": -1.1, "PBE0-D3(BJ)": -1.07, "r²SCAN-D4": -1.22, "B2GP-PLYP-D3(BJ)": -1.05, "CCSD(T)": -1.22}, {"member": "e⁻ + Cu(CNMe) → Cu⁻ + CNMe (L = CNMe, methyl isocyanide)", "ωB97M-V": -0.44, "PBE0-D3(BJ)": -0.34, "r²SCAN-D4": -0.11, "B2GP-PLYP-D3(BJ)": -0.28, "CCSD(T)": -0.39}, {"member": "e⁻ + Cu(PF3) → Cu⁻ + PF3 (L = PF3, trifluorophosphine)", "ωB97M-V": -0.84, "PBE0-D3(BJ)": -0.76, "r²SCAN-D4": -0.56, "B2GP-PLYP-D3(BJ)": -0.72, "CCSD(T)": -0.87}, {"member": "e⁻ + Cu(PH3) → Cu⁻ + PH3 (L = PH3, phosphine)", "ωB97M-V": -0.67, "PBE0-D3(BJ)": -0.6, "r²SCAN-D4": -0.48, "B2GP-PLYP-D3(BJ)": -0.57, "CCSD(T)": -0.75}, {"member": "e⁻ + Cu(PMe3) → Cu⁻ + PMe3 (L = PMe3, trimethylphosphine)", "ωB97M-V": -0.31, "PBE0-D3(BJ)": -0.22, "r²SCAN-D4": -0.07, "B2GP-PLYP-D3(BJ)": -0.17, "CCSD(T)": -0.29}, {"member": "e⁻ + Cu(NH3) → Cu⁻ + NH3 (L = NH3, ammine)", "ωB97M-V": -0.57, "PBE0-D3(BJ)": -0.57, "r²SCAN-D4": -0.52, "B2GP-PLYP-D3(BJ)": -0.55, "CCSD(T)": -0.66}], "agreement": {"margin": 0.05, "all methods": {"on_each_member's_sign": {"agree": 9, "disagree": 0}, "on_each_pair's_order": {"agree": 26, "disagree": 3, "too_close_to_tell": 7}}, "PBE0-D3(BJ) against ωB97M-V": {"on_each_member's_sign": {"agree": 9, "disagree": 0}, "on_each_pair's_order": {"agree": 30, "disagree": 0, "too_close_to_tell": 6}, "mean_difference": 0.07, "mean_absolute_difference_as_percent_of_the_mean_size": 10.0, "mean_absolute_difference_in_changes_between_members_as_percent_of_their_mean_size": 24.6}, "r²SCAN-D4 against ωB97M-V": {"on_each_member's_sign": {"agree": 9, "disagree": 0}, "on_each_pair's_order": {"agree": 26, "disagree": 2, "too_close_to_tell": 8}, "mean_difference": 0.188, "mean_absolute_difference_as_percent_of_the_mean_size": 30.7, "mean_absolute_difference_in_changes_between_members_as_percent_of_their_mean_size": 71.3}, "B2GP-PLYP-D3(BJ) against ωB97M-V": {"on_each_member's_sign": {"agree": 9, "disagree": 0}, "on_each_pair's_order": {"agree": 31, "disagree": 0, "too_close_to_tell": 5}, "mean_difference": 0.0922, "mean_absolute_difference_as_percent_of_the_mean_size": 13.2, "mean_absolute_difference_in_changes_between_members_as_percent_of_their_mean_size": 22.8}, "CCSD(T) against ωB97M-V": {"on_each_member's_sign": {"agree": 9, "disagree": 0}, "on_each_pair's_order": {"agree": 32, "disagree": 0, "too_close_to_tell": 4}, "mean_difference": -0.0411, "mean_absolute_difference_as_percent_of_the_mean_size": 8.8, "mean_absolute_difference_in_changes_between_members_as_percent_of_their_mean_size": 25.2}}}, {"quantity": "the threshold at 0 K of dissociative attachment, with the electron on what is lost, in eV", "methods_and_checks": ["A threshold is the least energy that an electron has to bring for the parts at rest, with no barrier or resonance calculated, and a negative one means that the step gives out energy. Single points in PySCF, in a triple-zeta basis with diffuse functions (quadruple zeta for CCSD(T)), on ωB97X-D3(BJ) structures, with a shared spin–orbit shift and, unless the value is vertical, zero-point energy. A member may never have been made. Each ion has the lowest form that any start reached. Other isomers weren't searched for, and may lie lower. Thresholds of attachment aren't checked against measurements."], "members": [{"member": "e⁻ + Cu(CNMe) → Cu + CNMe⁻ (as loosely held pieces) (L = CNMe, methyl isocyanide)", "note": "CNMe⁻ has 1 stretched or broken N–C bond (3.40 Å). Without the long bond, its pieces are CN (Hirshfeld charge -0.92) and CH3 (Hirshfeld charge -0.08). So this value isn't comparable with an intact ion's.", "ωB97M-V": 0.89, "PBE0-D3(BJ)": 1.07, "r²SCAN-D4": 1.23, "B2GP-PLYP-D3(BJ)": 0.96, "CCSD(T)": 1.0}, {"member": "e⁻ + Cu(PF3) → Cu + PF3⁻ (L = PF3, trifluorophosphine)", "ωB97M-V": 0.62, "PBE0-D3(BJ)": 0.54, "r²SCAN-D4": 0.85, "B2GP-PLYP-D3(BJ)": 0.68, "CCSD(T)": 0.8}], "agreement": {"margin": 0.05, "all methods": {"on_each_member's_sign": {"agree": 2, "disagree": 0}, "on_each_pair's_order": {"agree": 1, "disagree": 0}}, "PBE0-D3(BJ) against ωB97M-V": {"on_each_member's_sign": {"agree": 2, "disagree": 0}, "on_each_pair's_order": {"agree": 1, "disagree": 0}, "mean_difference": 0.05, "mean_absolute_difference_as_percent_of_the_mean_size": 17.2, "mean_absolute_difference_in_changes_between_members_as_percent_of_their_mean_size": 96.3}, "r²SCAN-D4 against ωB97M-V": {"on_each_member's_sign": {"agree": 2, "disagree": 0}, "on_each_pair's_order": {"agree": 1, "disagree": 0}, "mean_difference": 0.285, "mean_absolute_difference_as_percent_of_the_mean_size": 37.7, "mean_absolute_difference_in_changes_between_members_as_percent_of_their_mean_size": 40.7}, "B2GP-PLYP-D3(BJ) against ωB97M-V": {"on_each_member's_sign": {"agree": 2, "disagree": 0}, "on_each_pair's_order": {"agree": 1, "disagree": 0}, "mean_difference": 0.065, "mean_absolute_difference_as_percent_of_the_mean_size": 8.6, "mean_absolute_difference_in_changes_between_members_as_percent_of_their_mean_size": 3.7}, "CCSD(T) against ωB97M-V": {"on_each_member's_sign": {"agree": 2, "disagree": 0}, "on_each_pair's_order": {"agree": 1, "disagree": 0}, "mean_difference": 0.145, "mean_absolute_difference_as_percent_of_the_mean_size": 19.2, "mean_absolute_difference_in_changes_between_members_as_percent_of_their_mean_size": 25.9}}}]}